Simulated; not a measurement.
{"formula": "SrSnS3", "space_group": "Pnma", "property": "lattice thermal conductivity", "of": {"temperature_K": 300}, "method": {"name": "the phonons' Boltzmann equation with three-phonon, four-phonon and isotope scattering, and wave-like tunnelling between branches, on forces from r²SCAN", "program": "The DFT code, phono3py 4.13 and FourPhonon 1.3, with our own scripts for the force constants", "known_error": "In our test of r²SCAN near 300 K on 44 crystals that are bonded in three dimensions, it lay typically 13% above single crystals' measured values and 50% above polycrystals', and one in ten was off by a factor of 2."}, "notes": ["The crystal is taken as perfectly ordered, and any mixing of its elements on one kind of site, as in a solid solution, would usually lower the conductivity, and greatly if their masses differ widely.", "The conductivity is a mean over directions, for the perfect lattice as it is at 0 K, whether or not that survives to this temperature.", "The force constants were fitted to the forces in 70 randomly displaced supercells, with Born charges found by perturbation theory with r²SCAN.", "The strongest bonds set the cubic forces' share, which says little of a loosely held atom.", "The carriers' medians are weighted by the heat that each mode carries, and that of the free path needn't be the product of the other two. These medians follow whichever modes still carry the heat, so more scattering can raise them.", "The carriers' speed along a direction is only its part that way, and the figures that name no direction are of the mean.", "Branches are counted from the lowest at each wavevector.", "The phonons' mesh has 315 wavevectors, and a listed mode's share of the heat is that of all its equivalent wavevectors together. The modes nearest Γ also stand for the longer waves that the mesh misses, so their shares, and those of the lowest frequencies, depend on the mesh.", "Tunnelling between branches is in the conductivity, and is left out of the shares of the heat and of the medians.", "The grains' walls are taken to scatter every phonon. The values by axis within one grain have the bulk crystal's tunnelling.", "An element's sites are numbered in the order in which the structure lists them.", "Wavevectors q are in the reciprocal axes of the conventional cell.", "The values leave out spin–orbit coupling.", "The remaining notes are on the crystal's structure and ground state.", "The gap in r²SCAN is typically 20 to 30% too narrow, by our tests."], "structure": {"cell": {"a": 8.336, "b": 3.888, "c": 14.179}, "sites": [["Sr", "4c", 0.0754, 0.25, 0.1769], ["Sn", "4c", 0.3278, 0.25, 0.9422], ["S", "4c", 0.2039, 0.25, 0.785], ["S", "4c", 0.3472, 0.25, 0.5047], ["S", "4c", 0.4737, 0.25, 0.1043]], "relaxed_in": "r²SCAN", "starting_structure": "a calculated one from the Materials Project"}, "values": {"conductivity_W_per_m_K": 2.3, "conductivity_by_axis_W_per_m_K": {"a": 1.6, "b": 3.5, "c": 1.8}, "isotopically_pure_conductivity_W_per_m_K": 2.3, "conductivity_in_100_nm_grains_W_per_m_K": 1.7, "conductivity_by_axis_within_one_100_nm_grain_W_per_m_K": {"a": 1.2, "b": 2.8, "c": 1.2}, "frequency_below_which_heat_is_carried_in_100_nm_grains_cm-1": {"50%": 59, "90%": 143}, "percent_of_heat_by_the_lowest_three_branches_in_100_nm_grains": 43, "lattice_thermal_diffusivity_mm2_per_s": 1.4, "isochoric_heat_capacity_MJ_per_m3_K": 1.67, "heat_carriers": {"median_free_path_nm": 20, "median_speed_km_per_s": 2.3, "median_lifetime_ps": 8.5, "percent_of_heat_capacity_that_carries_half_the_heat": 0.98}, "heat_carriers_along_the_best_direction": {"median_speed_km_per_s": 1.8, "median_lifetime_ps": 5.8, "percent_of_heat_capacity_that_carries_half_the_heat": 1.5}, "heat_carriers_along_the_worst_direction": {"median_speed_km_per_s": 1.6, "median_lifetime_ps": 9.4, "percent_of_heat_capacity_that_carries_half_the_heat": 0.39}, "frequency_below_which_heat_is_carried_cm-1": {"50%": 47, "90%": 131}, "percent_of_heat_by_frequency_cm-1": {"0 to 20": 8, "20 to 40": 31, "40 to 60": 23, "60 to 80": 12, "80 to 100": 8, "100 to 120": 5, "120 to 140": 5, "140 to 160": 2, "160 to 180": 0, "180 to 200": 1, "over 200": 5}, "percent_of_heat_by_branch": {"1": 20, "2": 16, "3": 16, "4": 5, "5": 12, "6": 2, "7 to 60": 28}, "modes_that_carry_the_most_heat": [{"branch": 3, "at": "q = (0, 1/15, 0)", "equivalent_wavevectors": 2, "frequency_cm-1": 29, "speed_km_per_s": 5.0, "lifetime_ps": 43, "percent_of_heat": 4.7}, {"branch": 5, "at": "q = (0, 1/15, 1/3)", "equivalent_wavevectors": 4, "frequency_cm-1": 46, "speed_km_per_s": 4.3, "lifetime_ps": 17, "percent_of_heat": 3.1}, {"branch": 5, "at": "q = (1/7, 1/15, 1/3)", "equivalent_wavevectors": 8, "frequency_cm-1": 52, "speed_km_per_s": 4.1, "lifetime_ps": 11, "percent_of_heat": 3.0}, {"branch": 5, "at": "q = (1/7, 0, 1/3)", "equivalent_wavevectors": 4, "frequency_cm-1": 45, "speed_km_per_s": 4.2, "lifetime_ps": 16, "percent_of_heat": 2.6}, {"branch": 3, "at": "q = (1/7, 0, 0)", "equivalent_wavevectors": 2, "frequency_cm-1": 22, "speed_km_per_s": 3.8, "lifetime_ps": 38, "percent_of_heat": 2.3}, {"branch": 1, "at": "q = (0, 1/15, 0)", "equivalent_wavevectors": 2, "frequency_cm-1": 16, "speed_km_per_s": 2.8, "lifetime_ps": 64, "percent_of_heat": 2.1}, {"branch": 1, "at": "q = (1/7, 1/15, 0)", "equivalent_wavevectors": 4, "frequency_cm-1": 19, "speed_km_per_s": 2.3, "lifetime_ps": 49, "percent_of_heat": 2.0}, {"branch": 3, "at": "q = (0, 0, 1/3)", "equivalent_wavevectors": 2, "frequency_cm-1": 36, "speed_km_per_s": 3.8, "lifetime_ps": 19, "percent_of_heat": 1.8}], "heat_capacity_weighted_anharmonic_linewidth_percent_of_frequency": 2.4, "cubic_forces_at_classical_thermal_displacements_percent_of_harmonic": 18, "four_phonon_percent_of_heat_carrying_phonons_scattering": 6, "tunnelling_percent_of_conductivity": 9}, "ground_state": {"method": "r²SCAN", "program": "dft", "energy_above_hull_meV_per_atom": 4, "magnetic_order": "none"}, "notes_on_the_results": {"notes": ["The conductivity would be 6% higher without four-phonon scattering, and 1% lower in the relaxation-time approximation.", "Our own correction for the longest sound waves, which phono3py's mesh samples poorly, gives 13% of the conductivity.", "Tunnelling isn't calculated again for the mean values without four-phonon scattering, with one isotope of each element and in grains, but is held at 0.20 W/(m K).", "By the fitted force constants, the lowest optical mode at Γ is 51 cm⁻¹, moving the atoms mostly along b, with 72% of its kinetic energy on Sn and 25% on S (13% on S2 and 11% on S3); and the lowest mode of the waves that double the cell, at q = (0, 0, 1/2), is 30 cm⁻¹, moving the atoms mostly along a, with 39% of its kinetic energy on Sn, 31% on Sr and 30% on S (10% on S2). Under 40 cm⁻¹ the fit can be off by tens of cm⁻¹, and can hide a weak instability.", "A separate calculation of its harmonic spectrum, by frozen waves, found no imaginary mode at its own wavevectors."]}, "run_times": {"this_property": ["Drawing of randomly displaced supercells: 2 s on 4 vCPUs (Intel Xeon).", "r²SCAN single point, 74 runs: from 12 s (100 atoms, 2 k-points) to 70 s (100 atoms, 12 k-points) on 16 vCPUs (AMD EPYC), summing to 29 min.", "r²SCAN DFPT permittivity and Born charges with their ground state (20 atoms, 60 k-points, further k-points of its own for the field's response): 56 s on 16 vCPUs (AMD EPYC).", "phono3py and FourPhonon, phonon Boltzmann transport with three-phonon scattering and randomly sampled four-phonon processes, after a fit of force constants to given forces (20 atoms, 315 three-phonon q-points): 2.9 min on 16 vCPUs (Intel Xeon).", "Together these used 8.9 vCPU-hours."]}}